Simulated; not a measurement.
{"formula": "KNa2Sn2Br7", "space_group": "Imm2", "property": "refractive index and optical absorption", "method": {"name": "r²SCAN+rVV10 by independent particles, moved to HSE06's gap, without excitons, local fields, phonons or spin–orbit coupling", "program": "dft", "known_error": "In our tests on 54 crystals with direct gaps over 1.2 eV, it missed the refractive index measured below the gap by 3% on average, while Abbe numbers were about a quarter too high, and absorption near the edge was often only half the measured."}, "notes": ["The onsets share the error of HSE06's gap. In our tests on 31 oxides and halides of Zn, Cd, Ga, In, Ge, Sn or Sb, HSE06's gap was nearly always narrower than the measured one, by 0.55 eV on average.", "If this is a halide perovskite, its gap with the coupling is far too narrow: in our tests by 0.5 eV with germanium, and in static cubic cells by 1.1 to 2.1 with tin and 1.5 with lead.", "Coordinates of k are in the reciprocal axes of the conventional cell.", "The remaining notes are on the crystal's structure and ground state.", "The gap of a halide in r²SCAN+rVV10 is typically 25 to 35% too narrow, by our tests.", "With spin–orbit coupling a gap in r²SCAN+rVV10 is usually too narrow, so it needn't be nearer the real one than the gap without."], "caution": "Some of these results are doubtful; see the notes after them.", "structure": {"cell": {"a": 5.848, "b": 23.083, "c": 5.879}, "sites": [["K", "2a", 0, 0, 0], ["Na", "4d", 0, 0.251, 0.3701], ["Sn", "4d", 0, 0.3763, 0.874], ["Br", "2b", 0, 0.5, 0.8274], ["Br", "4d", 0, 0.12, 0.3634], ["Br", "4d", 0, 0.2471, 0.8707], ["Br", "4d", 0, 0.3811, 0.352]], "relaxed_in": "r²SCAN+rVV10", "starting_structure": "a calculated one from the Alexandria database"}, "values": {"refractive_index_at_long_wavelengths": 2.27, "electronic_permittivity": 5.16, "refractive_index_at_589_nm": 2.5, "refractive_index_at_589_nm_by_polarisation": {"along a": 2.64, "along b": 2.34, "along c": 2.55}, "birefringence_at_long_wavelengths": 0.266, "birefringence_at_589_nm": 0.298, "abbe_number": null, "onset_of_direct_absorption_at_1_per_μm_eV": 1.52, "onset_above_band_gap_eV": 0.0, "onset_of_direct_absorption_at_10_per_μm_eV": 2.29, "direct_absorption_at_589_nm_per_μm": 7.0, "efficiency_of_an_ideal_solar_cell_0.5_μm_thick_by_direct_absorption_percent": 31.6}, "ground_state": {"method": "r²SCAN+rVV10", "program": "dft", "energy_above_hull_meV_per_atom": 60, "magnetic_order": "none"}, "notes_on_the_results": {"notes": ["Every transition is moved up by 0.30 eV, which makes the least direct gap 1.52 eV, as in HSE06. That is also its band gap.", "The transition across r²SCAN+rVV10's least direct gap, at the zone-boundary point k = (0.5, 0, 0.5), is allowed: its Kane energy 2|p|²/m is 3.58 eV, as a mean over polarisations (7.7 along a, 0.00 along b and 3.0 along c). Another strong transition lies only 0.12 eV higher, and isn't counted.", "Some polarisation reaches 1 per μm at 1.52 eV, and at 2.28 eV all of them do, a spread of 0.77 eV. By axis, it is first reached at 1.52 eV along a, 2.28 eV along b and 1.53 eV along c.", "Up to 9 eV, the mean ε₂, smoothed by 0.1 eV, has 5 peaks, of which the lowest in energy and the most prominent are 4.3 at 3.0 eV, 4.4 at 3.7 eV, 3.5 at 4.9 eV and 3.9 at 5.4 eV.", "Light of 589 nm lies above the direct gap, so the index there is the real part of a complex one, which we haven't tested and which can change fast with the wavelength. The mean index rises by 0.0463 from 656 to 486 nm, for an Abbe number of 32.5, which doesn't count, since the crystal absorbs at or near those wavelengths.", "Sunlight (AM1.5G) offers 28.5 mA/cm² above the band gap of 1.52 eV, of which a film 500 nm thick on a mirror, with no reflection at its front, absorbs 28.2. With only the radiative loss of a perfect absorber with that gap, a film's efficiency would be 31.6%.", "Spin–orbit coupling, which is left out, narrows the least direct gap by 0.20 eV, and may move the onsets by as much. The absorption at 589 nm could then be much stronger."]}, "run_times": {"this_property": ["HSE06 single point with band energies (12 atoms, 64 k-points, bands at 2 k-points): 29 s on 32 vCPUs (Intel Xeon).", "r²SCAN+rVV10 single point with independent-particle optics (12 atoms, 48 k-points, 24-point k-mesh for the optics, 121 bands, k·p interpolation between the k-points): 2.5 min on 4 vCPUs (Intel Xeon).", "r²SCAN+rVV10 single point with independent-particle optics (12 atoms, 48 k-points, 1 k-point for the optics, 20 empty bands): 99 s on 4 vCPUs (Intel Xeon).", "Together these used 32 vCPU-minutes."]}}